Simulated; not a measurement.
{"formula": "URu4B4", "space_group": "I4_1/acd", "property": "plasma frequency and Fermi velocity", "method": {"name": "r²SCAN", "program": "The DFT code and BoltzTraP2 26.3.1", "known_error": "In our tests on 28 metals, its plasma frequencies missed the measured ones by 13% in the median and were mostly too high, most of all in the magnets Fe and FeSn, at 1.7 and 2.6 times the measured."}, "notes": ["BoltzTraP2 interpolated the bands from 330 irreducible k-points. The sums over the Fermi surface are at 300 K, without spin–orbit coupling. The plasma frequency is Drude's, unscreened. All electrons are taken to have one mean free path λ, which isn't calculated. Correlations that make electrons heavier are left out.", "In reality an actinide's 5f bands are much changed by spin–orbit coupling and by correlation, which are left out, so these figures are only a rough guide wherever those bands reach the Fermi level.", "These are the figures of the magnetic order that is given, and can change much with that order.", "The remaining notes are on the crystal's structure and ground state.", "A partly filled 5f shell has several states in r²SCAN, and a calculation can end in one that is up to 0.1 eV per atom above the lowest, with another gap and another ranking of the magnetic orders. In our tests, r²SCAN's volumes for metals with moments on uranium ran from 4% too small to 7% too large.", "DFT can miss strong correlation in the 5f bands of uranium, so the real states at the Fermi level may be quite different.", "r²SCAN can give a metal moments that are too large, or that the real one lacks, and can choose the wrong order."], "caution": "Some of these results are doubtful; see the notes after them.", "structure": {"origin_choice": 2, "cell": {"a": 7.467, "c": 15.031}, "sites": [["U", "8b", 0, 0.25, 0.125], ["Ru", "32g", 0.1137, 0.1004, 0.4363], ["B", "32g", 0.1434, 0.0821, 0.2928]], "relaxed_in": "r²SCAN", "starting_structure": "a measured one from the Crystallography Open Database"}, "values": {"plasma_frequency_eV": 0.37, "rms_fermi_velocity_1e5_m_per_s": 1.44, "resistivity_times_mean_free_path_1e-16_ohm_m2": 637, "lowest_plasma_frequency_eV": 0.35, "highest_plasma_frequency_eV": 0.37, "resistivity_times_mean_free_path_along_best_axis_1e-16_ohm_m2": 547, "resistivity_times_mean_free_path_along_worst_axis_1e-16_ohm_m2": 695}, "ground_state": {"method": "r²SCAN", "program": "dft", "energy_above_hull_meV_per_atom": 0, "magnetic_order": "antiferromagnetic"}, "notes_on_the_results": {"notes": ["The plasma frequency is 0.37 eV in the ab plane and 0.35 along c, with a root mean square of 0.37. On their own k-mesh, these sums have 0.029 states per eV and atom at the Fermi level.", "The resistivity times λ is 695 × 10⁻¹⁶ Ω m² in the ab plane and 547 along c, with a harmonic mean of 637.", "In this method it has few carriers, whose number rests on a slight overlap of the bands, so these figures are only rough.", "The remaining notes are on the crystal's structure and ground state.", "The ground state's moments on uranium are the spins alone, without the orbital moments that spin–orbit coupling brings. The real moments on uranium, and their order, may be quite different, and in many such metals they vanish.", "Spin–orbit coupling takes the ground state's density of states at the Fermi level from 0.06 to 0.14 per eV per atom."]}, "run_times": {"this_property": ["r²SCAN single point with band energies, 11 runs (36 atoms, 245 k-points, spin-polarised): from 83 s (bands at 27 k-points) to 4.4 min (bands at 160 k-points) on 16 vCPUs (AMD EPYC), summing to 39 min.", "BoltzTraP2, band interpolation and Boltzmann transport, 4 runs (36 atoms, 22 bands): from 3 s (27 irreducible k-points) to 9 s (330 irreducible k-points) on 4 vCPUs (AMD EPYC), summing to 21 s.", "Together these used 10 vCPU-hours."]}}